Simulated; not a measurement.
{"series": "Ions by the loss of X from VCpX, in the gas", "what_changes": "the ligand X", "about": "These values are gathered from the members' own records, and the series may have further members that aren't given here. A pair of members is compared in the methods that have both. The methods disagree on it if two put it in opposite orders, each by more than any stated margin, and it's otherwise too close to tell if one is within that margin. Signs are counted likewise. A percentage is null where the mean size is within the margin. Agreement between methods doesn't show that they're right.", "quantities": [{"quantity": "the threshold at 0 K of dissociative attachment, with the electron on what is lost, in eV", "methods_and_checks": ["A threshold is the least energy that an electron has to bring for the parts at rest, with no barrier or resonance calculated, and a negative one means that the step gives out energy. Single points in PySCF, in a triple-zeta basis with diffuse functions (quadruple zeta for CCSD(T)), on ωB97X-D3(BJ) structures, with a shared spin–orbit shift and, unless the value is vertical, zero-point energy. A member may never have been made. Each ion has the lowest form that any start reached. Other isomers weren't searched for, and may lie lower. Thresholds of attachment aren't checked against measurements."], "members": [{"member": "e⁻ + VCp2 → VCp + Cp⁻ (X = Cp)", "ωB97M-V": 3.34, "PBE0-D3(BJ)": 3.23, "r²SCAN-D4": 3.29, "B2GP-PLYP-D3(BJ)": 3.3}, {"member": "e⁻ + VCpF → VCp + F⁻ (X = F)", "ωB97M-V": 3.36, "PBE0-D3(BJ)": 3.29, "r²SCAN-D4": 3.41, "B2GP-PLYP-D3(BJ)": 3.28, "CCSD(T)": 3.36}, {"member": "e⁻ + VCp(OH) → VCp + OH⁻ (X = OH, hydroxo)", "ωB97M-V": 3.77, "PBE0-D3(BJ)": 3.71, "r²SCAN-D4": 3.79, "B2GP-PLYP-D3(BJ)": 3.7, "CCSD(T)": 3.76}], "agreement": {"margin": 0.05, "all methods": {"on_each_member's_sign": {"agree": 3, "disagree": 0}, "on_each_pair's_order": {"agree": 2, "disagree": 0, "too_close_to_tell": 1}}, "PBE0-D3(BJ) against ωB97M-V": {"on_each_member's_sign": {"agree": 3, "disagree": 0}, "on_each_pair's_order": {"agree": 2, "disagree": 0, "too_close_to_tell": 1}, "mean_difference": -0.08, "mean_absolute_difference_as_percent_of_the_mean_size": 2.3, "mean_absolute_difference_in_changes_between_members_as_percent_of_their_mean_size": 11.6}, "r²SCAN-D4 against ωB97M-V": {"on_each_member's_sign": {"agree": 3, "disagree": 0}, "on_each_pair's_order": {"agree": 2, "disagree": 0, "too_close_to_tell": 1}, "mean_difference": 0.00667, "mean_absolute_difference_as_percent_of_the_mean_size": 1.1, "mean_absolute_difference_in_changes_between_members_as_percent_of_their_mean_size": 23.3}, "B2GP-PLYP-D3(BJ) against ωB97M-V": {"on_each_member's_sign": {"agree": 3, "disagree": 0}, "on_each_pair's_order": {"agree": 2, "disagree": 0, "too_close_to_tell": 1}, "mean_difference": -0.0633, "mean_absolute_difference_as_percent_of_the_mean_size": 1.8, "mean_absolute_difference_in_changes_between_members_as_percent_of_their_mean_size": 9.3}, "CCSD(T) against ωB97M-V": {"on_each_member's_sign": {"agree": 2, "disagree": 0}, "on_each_pair's_order": {"agree": 1, "disagree": 0}, "mean_difference": -0.005, "mean_absolute_difference_as_percent_of_the_mean_size": 0.1, "mean_absolute_difference_in_changes_between_members_as_percent_of_their_mean_size": 2.4}}}, {"quantity": "the threshold at 0 K of dissociative ionisation, in eV", "methods_and_checks": ["A threshold is the least energy that an electron has to bring for the parts at rest, with no barrier or resonance calculated, and a negative one means that the step gives out energy. Single points in PySCF, in a triple-zeta basis with diffuse functions (quadruple zeta for CCSD(T)), on ωB97X-D3(BJ) structures, with a shared spin–orbit shift and, unless the value is vertical, zero-point energy. A member may never have been made. Each ion has the lowest form that any start reached. Other isomers weren't searched for, and may lie lower. The check that follows covers only the members that are marked as within it. On 16 measured thresholds of dissociative ionisation (of halomethanes, three hydrides and three carbonyls), ωB97M-V is off by a mean of 0.25 eV (2.1%), which passes the limit of 3% that was set beforehand, as do its trends."], "members": [{"member": "e⁻ + VCp2 → VCp⁺ + Cp + 2 e⁻ (X = Cp)", "ωB97M-V": 10.66, "PBE0-D3(BJ)": 10.6, "r²SCAN-D4": 10.66, "B2GP-PLYP-D3(BJ)": 10.76}, {"member": "e⁻ + VCpF → VCp⁺ + F + 2 e⁻ (X = F)", "ωB97M-V": 12.23, "PBE0-D3(BJ)": 12.15, "r²SCAN-D4": 12.37, "B2GP-PLYP-D3(BJ)": 12.25, "CCSD(T)": 12.39}, {"member": "e⁻ + VCp(OH) → VCp⁺ + OH + 2 e⁻ (X = OH, hydroxo)", "ωB97M-V": 11.01, "PBE0-D3(BJ)": 10.93, "r²SCAN-D4": 11.08, "B2GP-PLYP-D3(BJ)": 11.06, "CCSD(T)": 11.24}], "agreement": {"margin": 0.05, "all methods": {"on_each_member's_sign": {"agree": 3, "disagree": 0}, "on_each_pair's_order": {"agree": 3, "disagree": 0}}, "PBE0-D3(BJ) against ωB97M-V": {"on_each_member's_sign": {"agree": 3, "disagree": 0}, "on_each_pair's_order": {"agree": 3, "disagree": 0}, "mean_difference": -0.0733, "mean_absolute_difference_as_percent_of_the_mean_size": 0.6, "mean_absolute_difference_in_changes_between_members_as_percent_of_their_mean_size": 1.3}, "r²SCAN-D4 against ωB97M-V": {"on_each_member's_sign": {"agree": 3, "disagree": 0}, "on_each_pair's_order": {"agree": 3, "disagree": 0}, "mean_difference": 0.07, "mean_absolute_difference_as_percent_of_the_mean_size": 0.6, "mean_absolute_difference_in_changes_between_members_as_percent_of_their_mean_size": 8.9}, "B2GP-PLYP-D3(BJ) against ωB97M-V": {"on_each_member's_sign": {"agree": 3, "disagree": 0}, "on_each_pair's_order": {"agree": 3, "disagree": 0}, "mean_difference": 0.0567, "mean_absolute_difference_as_percent_of_the_mean_size": 0.5, "mean_absolute_difference_in_changes_between_members_as_percent_of_their_mean_size": 5.1}, "CCSD(T) against ωB97M-V": {"on_each_member's_sign": {"agree": 2, "disagree": 0}, "on_each_pair's_order": {"agree": 1, "disagree": 0}, "mean_difference": 0.195, "mean_absolute_difference_as_percent_of_the_mean_size": 1.7, "mean_absolute_difference_in_changes_between_members_as_percent_of_their_mean_size": 5.7}}}, {"quantity": "the threshold at 0 K of dissociative attachment, with the electron on what remains, in eV", "methods_and_checks": ["A threshold is the least energy that an electron has to bring for the parts at rest, with no barrier or resonance calculated, and a negative one means that the step gives out energy. Single points in PySCF, in a triple-zeta basis with diffuse functions (quadruple zeta for CCSD(T)), on ωB97X-D3(BJ) structures, with a shared spin–orbit shift and, unless the value is vertical, zero-point energy. A member may never have been made. Each ion has the lowest form that any start reached. Other isomers weren't searched for, and may lie lower. Thresholds of attachment aren't checked against measurements."], "members": [{"member": "e⁻ + VCp2 → VCp⁻ + Cp (X = Cp)", "note": "The methods disagree on the spin of VCp⁻: in CCSD(T) the quartet, at the neutral's structure, is 0.18 eV below the relaxed sextet that is given, in electronic energy. The methods disagree on the spin of VCp⁻: the quartet is lower in ωB97M-V, by up to 0.10 eV. The relaxed VCp⁻ is taken as the sextet in every method.", "ωB97M-V": 4.75, "PBE0-D3(BJ)": 4.56, "r²SCAN-D4": 4.4, "B2GP-PLYP-D3(BJ)": 4.78}, {"member": "e⁻ + VCpF → VCp⁻ + F (X = F)", "note": "The methods disagree on the spin of VCp⁻: in CCSD(T) the quartet, at the neutral's structure, is 0.18 eV below the relaxed sextet that is given, in electronic energy. The methods disagree on the spin of VCp⁻: the quartet is lower in ωB97M-V, by up to 0.10 eV. The relaxed VCp⁻ is taken as the sextet in every method.", "ωB97M-V": 6.32, "PBE0-D3(BJ)": 6.11, "r²SCAN-D4": 6.11, "B2GP-PLYP-D3(BJ)": 6.27, "CCSD(T)": 6.39}, {"member": "e⁻ + VCp(OH) → VCp⁻ + OH (X = OH, hydroxo)", "note": "The methods disagree on the spin of VCp⁻: in CCSD(T) the quartet, at the neutral's structure, is 0.18 eV below the relaxed sextet that is given, in electronic energy. The methods disagree on the spin of VCp⁻: the quartet is lower in ωB97M-V, by up to 0.10 eV. The relaxed VCp⁻ is taken as the sextet in every method.", "ωB97M-V": 5.1, "PBE0-D3(BJ)": 4.88, "r²SCAN-D4": 4.82, "B2GP-PLYP-D3(BJ)": 5.08, "CCSD(T)": 5.23}], "agreement": {"margin": 0.05, "all methods": {"on_each_member's_sign": {"agree": 3, "disagree": 0}, "on_each_pair's_order": {"agree": 3, "disagree": 0}}, "PBE0-D3(BJ) against ωB97M-V": {"on_each_member's_sign": {"agree": 3, "disagree": 0}, "on_each_pair's_order": {"agree": 3, "disagree": 0}, "mean_difference": -0.207, "mean_absolute_difference_as_percent_of_the_mean_size": 3.8, "mean_absolute_difference_in_changes_between_members_as_percent_of_their_mean_size": 1.9}, "r²SCAN-D4 against ωB97M-V": {"on_each_member's_sign": {"agree": 3, "disagree": 0}, "on_each_pair's_order": {"agree": 3, "disagree": 0}, "mean_difference": -0.28, "mean_absolute_difference_as_percent_of_the_mean_size": 5.2, "mean_absolute_difference_in_changes_between_members_as_percent_of_their_mean_size": 8.9}, "B2GP-PLYP-D3(BJ) against ωB97M-V": {"on_each_member's_sign": {"agree": 3, "disagree": 0}, "on_each_pair's_order": {"agree": 3, "disagree": 0}, "mean_difference": -0.0133, "mean_absolute_difference_as_percent_of_the_mean_size": 0.6, "mean_absolute_difference_in_changes_between_members_as_percent_of_their_mean_size": 5.1}, "CCSD(T) against ωB97M-V": {"on_each_member's_sign": {"agree": 2, "disagree": 0}, "on_each_pair's_order": {"agree": 1, "disagree": 0}, "mean_difference": 0.1, "mean_absolute_difference_as_percent_of_the_mean_size": 1.8, "mean_absolute_difference_in_changes_between_members_as_percent_of_their_mean_size": 4.9}}}]}